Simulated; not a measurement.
{"formula": "Ga3AlP4", "space_group": "P-43m", "property": "a dopant's or impurity's charge states, levels and formation energy", "of": {"defect": "Ti on Ga's site"}, "series": ["Guests on Ga's site in Ga3AlP4 (P-43m)", "Ti on Ga's site in different crystals"], "results": {"r²SCAN": {"method": {"name": "r²SCAN supercell at one k-point, searched from several starting structures in PBEsol, corrected for its size, and set against HSE06's band edges, with the energies of the states that are stable or nearly so from a larger supercell of 96 atoms", "program": "VASP 6.6.1 for the supercells and the alignment of the band edges, and our DFT code for the host's permittivities, gap in HSE06 and competing phases, with our own scripts for the search, the relaxations and the size correction", "known_error": "As it's run here, against 45 measured levels of 3d metals on a site (19 in Si or Ge), this method was 0.21 eV off on average, or 17% of the gap (101% at worst), and mostly too high, where guessing mid-gap is 24% off. Any that it didn't find in the gap (8) count as at its edge. That missed our pass mark, since it often mistook the change from one guest to another. As it's run here, 30 levels of 3d metals were 0.19 eV from measured ones on average, or 22% of their mean depth, and mostly too high. Any that it didn't find in the gap (1) count as at its edge. The tests of the method as it's run here weren't blind: the calculation, and our rules for which values count, were refined after results on those cases had been seen, though nothing was fitted to them. With earlier builds and no larger supercell, a blind test passed our mark on 28 levels of Ti to Cu, nearly all in tetrahedral semiconductors, whose depths were 0.18 eV from measured ones on average (21% of the mean depth), though both in gaps of over 3.5 eV were 0.8 eV too high. Formation energies were checked only for 8 interstitial 3d metals in Si, and were 0.43 eV (16%) from measured ones on average, and mostly too low.", "formation_energies": "They are VASP's, all lowered by 0.05 eV, which is our DFT code's difference from it on single points at a charge of 0, each with its own elements. That is because VASP's PAW files here are lighter."}, "values": {"host_band_gap_in_HSE06_eV": 2.29, "stable_charges": [1, 0, -1], "further_charges_may_be_stable": true, "transition_levels": [{"charges": "+1/0", "above_valence_band_eV": 0.93, "below_conduction_band_eV": 1.36}, {"charges": "0/-1", "above_valence_band_eV": 1.75, "below_conduction_band_eV": 0.54}], "formation_energy_with_fermi_level_at_valence_band_top_eV": {"+1": 1.11, "0": 2.04, "-1": 3.79, "-2": 6.67}, "formation_energy_with_fermi_level_in_mid_gap_eV": 2.04, "growth_for_these_energies": {"favours_the_defect": "most", "chemical_potentials_from_elements_at_0_K_eV": {"Ti": -1.6, "Ga": 0.0}, "in_equilibrium_with": ["solid GaP from the Materials Project", "solid TiP from the Materials Project"]}, "unpaired_electrons": {"+1": 0, "0": 1, "-1": 2}, "capture_of_a_carrier": {"charge_before": 1, "captures": "electron", "zero_phonon_line_eV": 1.36, "relaxation_energy_eV": 0.12, "mean_phonon_energy_meV": null, "huang_rhys_factor": null, "classical_barrier_to_nonradiative_capture_eV": null, "emission_peak_if_radiative_eV": 1.24, "emission_width_at_300_K_eV": 0.18}}, "bader_charges": {"method": "Bader's partition of r²SCAN's density in our DFT code, on VASP's structures and spins, in units of e. They are usually much smaller than formal charges.", "by_the_cell's_charge": {"+1": {"guest": 1.65, "atom_that_it_replaces": 0.92, "nearest_neighbours": [{"element": "P", "count": 4, "mean_charge": -1.34, "in_the_perfect_crystal": -1.24}]}, "0": {"guest": 1.53, "atom_that_it_replaces": 0.92, "nearest_neighbours": [{"element": "P", "count": 4, "mean_charge": -1.4, "in_the_perfect_crystal": -1.24}]}, "−1": {"guest": 1.35, "atom_that_it_replaces": 0.92, "nearest_neighbours": [{"element": "P", "count": 4, "mean_charge": -1.43, "in_the_perfect_crystal": -1.24}]}}}, "second_code": {"method": "Our DFT code repeated the stable states in r²SCAN as single points on VASP's structures and spins, with its own PAW files and its own energies of the elements. It then searched each for a lower electronic state, with the spin free and the atoms held. The structures, the band edges, any change in a larger supercell and any hydrogen-like estimate are taken from the first calculation, so those aren't checked.", "levels_above_valence_band": {"(+1/0)": {"VASP_eV": 0.93, "dft_eV": 0.9, "difference_as_percent_of_the_gap": -1.1}, "(0/−1)": {"VASP_eV": 1.75, "dft_eV": 1.74, "difference_as_percent_of_the_gap": -0.3}}, "formation_energy_from_the_elements_in_mid_gap": {"VASP_eV": 0.49, "dft_eV": 0.45, "difference_as_percent": -9.6}, "search_by_charge": {"+1": "It found no state more than 0.05 eV lower.", "0": "It found no state more than 0.05 eV lower.", "−1": "It found no state more than 0.05 eV lower."}}, "g0w0": {"method": "Our DFT code ran G₀W₀ from r²SCAN, without spin–orbit coupling, on the host's own cell, with a k-mesh of 3×3×3, and on the defect's closed shells, with the supercell's 48 sites and one k-point. A closed shell's quasiparticle gives the level with the atoms held, and our own code corrects that for the cell's size, taking its charge as a point. VASP's energy of the relaxation that follows is added where an electron leaves, and subtracted where one arrives. A level that takes several electrons at once is the mean of its steps. These levels weren't converged in the cell's size or checked against measurements, and a d or f level can depend strongly on the functional from which G₀W₀ starts.", "host's_gap_eV": 2.5, "levels": {"(+1/0)": {"r²SCAN's_level_as_percent_of_HSE06's_gap": 41, "G₀W₀'s_level_above_its_valence_band_eV": 1.16, "as_percent_of_its_gap": 47, "steps": [{"from_charge": 1, "to_charge": 0, "G₀W₀'s_level_with_the_atoms_held_eV": 1.25, "r²SCAN's_relaxation_energy_eV": 0.12, "change_in_a_larger_supercell_eV": 0.03}]}}}}, "HSE06": {"method": {"name": "HSE06 supercell at one k-point, with the atoms relaxed from where r²SCAN left them after a search in PBEsol, and corrected for its size, with r²SCAN's changes of energy in a larger supercell of 96 atoms", "program": "Our DFT code, after the semilocal runs in VASP 6.6.1, with our own scripts for the search, the relaxations and the size correction", "known_error": "As it's run here, against 45 measured levels of 3d metals on a site (19 in Si or Ge), this method was 0.18 eV off on average, or 16% of the gap (101% at worst), where guessing mid-gap is 24% off. Any that it didn't find in the gap (7) count as at its edge. That missed our pass mark, since it often mistook the change from one guest to another. As it's run here, 30 levels of 3d metals were 0.18 eV from measured ones on average, or 21% of their mean depth. Any that it didn't find in the gap (5) count as at its edge. The tests of the method as it's run here weren't blind: the calculation, and our rules for which values count, were refined after results on those cases had been seen, though nothing was fitted to them."}, "values": {"host_band_gap_eV": 2.29, "stable_charges": [1, 0, -1], "transition_levels": [{"charges": "+1/0", "above_valence_band_eV": 0.65, "below_conduction_band_eV": 1.63}, {"charges": "0/-1", "above_valence_band_eV": 1.72, "below_conduction_band_eV": 0.56}], "capture_of_a_carrier": {"charge_before": 1, "captures": "electron", "zero_phonon_line_eV": 1.63, "relaxation_energy_eV": 0.17, "mean_phonon_energy_meV": 42, "huang_rhys_factor": 4.1, "classical_barrier_to_nonradiative_capture_eV": 3.12, "emission_peak_if_radiative_eV": 1.46, "emission_width_at_300_K_eV": 0.24}}}, "DD-RSH-CAM": {"method": {"name": "DD-RSH-CAM supercell at one k-point, with the atoms relaxed from where r²SCAN left them after a search in PBEsol, and corrected for its size, with r²SCAN's changes of energy in a larger supercell of 96 atoms", "program": "Our DFT code, after the semilocal runs in VASP 6.6.1, with our own scripts for the search, the relaxations and the size correction", "known_error": "As it's run here, against 42 measured levels of 3d metals on a site (19 in Si or Ge), this method was 0.23 eV off on average, or 19% of the gap (89% at worst), where guessing mid-gap is 24% off. Any that it didn't find in the gap (7) count as at its edge. That missed our pass mark, since it often mistook the change from one guest to another. It gave no value for 3 more. As it's run here, 27 levels of 3d metals were 0.44 eV from measured ones on average, or 51% of their mean depth. We count that as a miss. Any that it didn't find in the gap (7) count as at its edge. It gave no value for 3 more, which may be the harder ones. The tests of the method as it's run here weren't blind: the calculation, and our rules for which values count, were refined after results on those cases had been seen, though nothing was fitted to them."}, "values": {"host_band_gap_eV": 2.37, "stable_charges": [1, 0, -1], "transition_levels": [{"charges": "+1/0", "above_valence_band_eV": 0.6, "below_conduction_band_eV": 1.77}, {"charges": "0/-1", "above_valence_band_eV": 1.75, "below_conduction_band_eV": 0.62}], "capture_of_a_carrier": {"charge_before": -1, "captures": "hole", "zero_phonon_line_eV": 1.75, "relaxation_energy_eV": 0.14, "mean_phonon_energy_meV": 40, "huang_rhys_factor": 3.4, "classical_barrier_to_nonradiative_capture_eV": 4.78, "emission_peak_if_radiative_eV": 1.62, "emission_width_at_300_K_eV": 0.22}}}}, "agreement": "The functionals r²SCAN, HSE06 and DD-RSH-CAM agree that this defect can turn positive (a donor level) or negative (an acceptor level), and that it is stable at a charge of +1, 0 and −1. A level counts here however deep it is, and needn't dope the crystal. Further charges may be stable in r²SCAN. Of the levels that can be compared, (+1/0) differs most: r²SCAN, HSE06 and DD-RSH-CAM put it 41%, 28% and 25% of the way up their gaps, and differ by 16% of the gap. These results aren't independent: the hybrids start from r²SCAN's structures and spins, or from each other's, and try no other charge, and r²SCAN takes HSE06's band edges.", "formation_energy_from_the_elements_in_mid_gap": {"about": "The guest comes from its element at 0 K, and any atom that it replaces returns to its own, so no compound limits their chemical potentials. The Fermi level is in the middle of HSE06's gap, and each method has its own lowest charge there. The elements have r²SCAN's structures and magnetic orders in each method, but for weak moments and moves worth under 0.05 eV, and any change that r²SCAN found in a larger supercell is added in each. Unless it's noted otherwise, the r²SCAN and rev-vdW-DF2 values are VASP's, shifted by our DFT code's difference from it on single points in r²SCAN. The HSE06 value comes from the same code and supercells as its levels, with no dispersion forces. The rev-vdW-DF2 value comes from single points in VASP on r²SCAN's structures and spins, at each charge within 0.5 eV of the lowest in r²SCAN. HSE06's and rev-vdW-DF2's formation energies haven't been checked against measurements. HSE06's value rests on elemental Ti, and a hybrid is poorly suited to a metal with partly filled d bands.", "r²SCAN": {"program": "VASP, shifted towards our DFT code", "charge": 0, "energy_eV": 0.45}, "HSE06": {"program": "our DFT code", "charge": 0, "energy_eV": 0.26, "by_charge_with_fermi_level_at_valence_band_top_eV": {"+1": -0.4, "0": 0.26, "−1": 1.98}}, "rev-vdW-DF2": {"program": "VASP, shifted towards our DFT code", "charge": 0, "energy_eV": 0.68}, "agreement": {"on_the_sign": "they agree", "spread_eV": 0.42, "spread_as_percent_of_the_mean_size": 91}}, "explaining_quantities": {"about": "These are for the first supercell, and the charges that came out stable, except those whose energy is only an estimate. Each functional relaxes from the last one's structure, and stops once it's predicted to gain under 8 meV more (16 in r²SCAN, after its first step), so distances may be a few hundredths of an Å off its own minimum, or still the last one's. One k-point can split bonds that should be equal, by as much as 6% for a soft centre in a narrow gap, and so a splitting of that size doesn't show a real distortion. A guest's move off its site may be false too. Orbitals are Kohn–Sham ones at the supercell's one k-point, which misses the band edges, and count from that functional's own valence-band top with no correction for the cell's charge, so they aren't transition levels. The nearest atoms needn't all be bonded.", "host_band_edges_on_r²SCAN's_structure_with_the_mean_potentials_aligned": {"r²SCAN": {"valence_band_top_eV": 0.0, "conduction_band_bottom_eV": 1.89}, "HSE06": {"valence_band_top_eV": -0.26, "conduction_band_bottom_eV": 2.03}}, "host_static_permittivity_in_r²SCAN_principal_values": [10.9, 10.9, 10.9], "r²SCAN": {"moments_and_shares": "within VASP's atomic spheres", "nearest_atoms_of_the_replaced_atom_Å": {"P": [2.36, 2.36, 2.36, 2.36]}, "by_charge": {"+1": {"nearest_atoms_Å": {"P": [2.4, 2.4, 2.4, 2.41]}, "guest_off_its_site_Å": 0.02, "largest_move_of_a_host_atom_Å": 0.05, "the_cell's_moment_μB": 0, "highest_filled_orbital": {"eV": -0.72, "percent_on_the_guest": 3}, "lowest_empty_orbital": {"eV": 0.93, "percent_on_the_guest": 82}}, "0": {"nearest_atoms_Å": {"P": [2.43, 2.43, 2.44, 2.44]}, "guest_off_its_site_Å": 0.02, "largest_move_of_a_host_atom_Å": 0.08, "the_cell's_moment_μB": 1, "moment_on_the_guest_μB": 0.82, "highest_filled_orbital": {"eV": 0.74, "percent_on_the_guest": 83}, "lowest_empty_orbital": {"eV": 1.34, "percent_on_the_guest": 86}}, "-1": {"nearest_atoms_Å": {"P": [2.45, 2.45, 2.45, 2.45]}, "guest_off_its_site_Å": 0.01, "largest_move_of_a_host_atom_Å": 0.09, "the_cell's_moment_μB": 2, "moment_on_the_guest_μB": 1.38, "highest_filled_orbital": {"eV": 1.44, "percent_on_the_guest": 85}, "lowest_empty_orbital": {"eV": 2.16, "percent_on_the_guest": 8}}}}, "HSE06": {"moments_and_shares": "Hirshfeld's and Voronoi's, in our DFT code", "nearest_atoms_of_the_replaced_atom_Å": {"P": [2.36, 2.36, 2.36, 2.36]}, "by_charge": {"+1": {"nearest_atoms_Å": {"P": [2.38, 2.38, 2.38, 2.38]}, "guest_off_its_site_Å": 0.02, "largest_move_of_a_host_atom_Å": 0.04, "the_cell's_moment_μB": 0, "highest_filled_orbital": {"eV": -0.75, "percent_on_the_guest": 1}, "lowest_empty_orbital": {"eV": 1.58, "percent_on_the_guest": 61}}, "0": {"no_atom_moved_in_this_functional": true, "nearest_atoms_Å": {"P": [2.43, 2.43, 2.44, 2.44]}, "guest_off_its_site_Å": 0.02, "largest_move_of_a_host_atom_Å": 0.08, "the_cell's_moment_μB": 1, "moment_on_the_guest_μB": 0.88, "highest_filled_orbital": {"eV": 0.04, "percent_on_the_guest": 61}, "lowest_empty_orbital": {"eV": 2.14, "percent_on_the_guest": 57}}, "-1": {"nearest_atoms_Å": {"P": [2.46, 2.46, 2.46, 2.46]}, "guest_off_its_site_Å": 0.01, "largest_move_of_a_host_atom_Å": 0.1, "the_cell's_moment_μB": 2, "moment_on_the_guest_μB": 1.55, "highest_filled_orbital": {"eV": 1.07, "percent_on_the_guest": 70}, "lowest_empty_orbital": {"eV": 2.6, "percent_on_the_guest": 3}}}}, "DD-RSH-CAM": {"moments_and_shares": "Hirshfeld's and Voronoi's, in our DFT code", "nearest_atoms_of_the_replaced_atom_Å": {"P": [2.37, 2.37, 2.37, 2.37]}, "by_charge": {"+1": {"nearest_atoms_Å": {"P": [2.37, 2.37, 2.37, 2.37]}, "guest_off_its_site_Å": 0.02, "largest_move_of_a_host_atom_Å": 0.04, "the_cell's_moment_μB": 0, "highest_filled_orbital": {"eV": -0.73, "percent_on_the_guest": 1}, "lowest_empty_orbital": {"eV": 1.89, "percent_on_the_guest": 55}}, "0": {"nearest_atoms_Å": {"P": [2.43, 2.43, 2.43, 2.43]}, "guest_off_its_site_Å": 0.01, "largest_move_of_a_host_atom_Å": 0.07, "the_cell's_moment_μB": 1, "moment_on_the_guest_μB": 0.91, "highest_filled_orbital": {"eV": -0.4, "percent_on_the_guest": 40}, "lowest_empty_orbital": {"eV": 2.4, "percent_on_the_guest": 47}}, "-1": {"nearest_atoms_Å": {"P": [2.47, 2.47, 2.47, 2.47]}, "guest_off_its_site_Å": 0.01, "largest_move_of_a_host_atom_Å": 0.11, "the_cell's_moment_μB": 2, "moment_on_the_guest_μB": 1.61, "highest_filled_orbital": {"eV": 0.73, "percent_on_the_guest": 69}, "lowest_empty_orbital": {"eV": 2.72, "percent_on_the_guest": 2}}}}}, "structure": {"host": {"relaxed_in": "r²SCAN", "relaxed_by": "our DFT code", "cell": {"a": 5.459}, "sites": [["Ga", "3c", 0, 0.5, 0.5], ["Al", "1a", 0, 0, 0], ["P", "4e", 0.25, 0.25, 0.25]], "starting_structure": "an ordered model of a disordered alloy, made by putting other elements into a structure from the Materials Project or the Crystallography Open Database and relaxing it with the learned potential PET-OMat"}, "defect_in_r²SCAN": {"supercell_vectors_Å": [[-5.459, -5.459, 5.459], [-5.459, 5.459, 5.459], [-5.459, 0.0, -10.919]], "the_16_nearest_atoms_from_the_guest_by_charge_Å": {"+1": [["P", 1.4, 1.38, 1.38], ["P", -1.39, 1.38, -1.39], ["P", -1.38, -1.4, 1.38], ["P", 1.39, -1.39, -1.38], ["Al", -0.01, 2.74, 2.75], ["Al", 0.03, -2.75, 2.74], ["Al", 0.02, 2.74, -2.75], ["Al", -0.03, -2.75, -2.75], ["Ga", -2.75, 0.02, 2.75], ["Ga", -2.76, 2.74, 0.02], ["Ga", -2.74, -2.76, -0.04], ["Ga", 2.76, -0.04, 2.75], ["Ga", 2.77, 2.74, -0.03], ["Ga", -2.75, -0.04, -2.77], ["Ga", 2.75, -2.76, 0.03], ["Ga", 2.76, 0.02, -2.76]], "0": [["P", 1.43, 1.4, 1.38], ["P", -1.43, 1.39, -1.4], ["P", -1.42, -1.42, 1.38], ["P", 1.42, -1.41, -1.39], ["Al", 0.01, 2.73, 2.73], ["Al", 0.0, 2.73, -2.74], ["Al", 0.01, -2.75, 2.73], ["Al", 0.0, -2.75, -2.74], ["Ga", -2.75, -0.01, 2.74], ["Ga", 2.76, -0.02, 2.74], ["Ga", 2.75, -0.01, -2.75], ["Ga", -2.75, -0.02, -2.75], ["Ga", -2.76, 2.75, 0.0], ["Ga", 2.77, 2.75, -0.02], ["Ga", -2.75, -2.77, -0.01], ["Ga", 2.76, -2.77, -0.01]], "-1": [["P", 1.42, 1.41, 1.42], ["P", -1.42, 1.41, -1.42], ["P", -1.41, -1.43, 1.41], ["P", 1.41, -1.42, -1.41], ["Ga", -2.74, -0.03, 2.74], ["Al", 0.02, 2.74, 2.74], ["Al", -0.02, 2.74, -2.74], ["Ga", -2.74, 2.74, -0.02], ["Ga", 2.75, 2.74, 0.01], ["Ga", 2.74, -0.02, -2.74], ["Ga", 2.74, 0.01, 2.74], ["Ga", -2.74, 0.01, -2.75], ["Al", -0.01, -2.75, 2.74], ["Al", 0.02, -2.75, -2.74], ["Ga", -2.74, -2.76, 0.02], ["Ga", 2.75, -2.75, -0.02]]}}}, "notes": {"on all the methods": ["Charges from +1 to −3 were calculated, in a supercell of 48 atoms whose images lie 9.5 Å apart. There, at one mean-value k-point, away from Γ, VASP relaxed 33 defect structures with PBEsol, and then, with r²SCAN, the best at each charge that the defect held. A relaxation stops, often at its first step in the second functional, once it is predicted to gain under 4 meV more in the first or 8 meV in the second (16 after its first step), and that gain is counted. One that runs out of steps may have up to 50 meV left. The size correction (after Kumagai and Oba) uses a static permittivity of 10.9. Of the structures in PBEsol, 12 began from random distortions, at charges of +1, 0 and −1. Where PBEsol left other forms near the best there, the lowest few were relaxed in r²SCAN too. That stage found no clearly lower state that is counted.", "Only the nearest neighbours are listed, so longer bonds may be left out.", "Every value leaves out spin–orbit coupling, which in r²SCAN narrows the host's gap by 0.02 eV (1%).", "The host was relaxed with its symmetry kept. On a coarser k-mesh that both codes took, VASP's gap with the supercell's PAW files differs from our DFT code's in HSE06 by +0.000 eV (+0.0%), and in DD-RSH-CAM by +0.007 eV (+0.3%).", "DD-RSH-CAM's share of exact exchange comes from the electronic permittivity in r²SCAN, and wasn't made self-consistent. Fitted to the screening in the random-phase approximation on r²SCAN's bands, its inverse range is 1.25 Å⁻¹.", "The search can still miss a lower structure. In 91 settled defects of a random sample, twelve further random starting structures at each charge that they held lowered the least energy at some Fermi level by over 0.1 eV in 11, in r²SCAN's first supercell. The median of those falls was 0.4 eV (17% of the gap), and the largest 1.9 eV. Counting unstable charges too, 27 of 424 states fell by over 0.1 eV. This record's values include no such further random structures.", "To scale any error here, 0.1 eV is 4.4% of this crystal's gap in HSE06. The tests and other runs of ours that the methods' notes cite mostly used earlier builds of the programs."], "on r²SCAN": ["Aligned by the mean electrostatic potential, HSE06's valence-band top lies 0.26 eV below r²SCAN's, and its conduction-band bottom 0.14 eV above r²SCAN's, whose gap is 1.89 eV with the supercell's settings. Unless it is said below, a deep level stays put while those edges move, so its depth changes by that edge's shift.", "With r²SCAN, VASP also relaxed the states that are stable or nearly so in a larger supercell, of 96 atoms whose images lie 13.4 Å apart, and corrected them likewise. That changed their energies by −0.06 eV at +1, −0.03 eV at 0 and −0.02 eV at −1. The results include those changes, while the structures and the relaxation that follows a capture are the first cell's. Any other charge takes the change of the nearest one that was repeated. Counting from the valence-band top, the first cell alone gave (+1/0) at 0.90 eV; (0/−1) at 1.74 eV.", "At a charge of +1, it has 4 P at 2.40 Å, where Ga had 4 P at 2.36 Å. At a charge of 0, with one unpaired electron and 84% of the atoms' spin on one Ti, it has 4 P at 2.43 Å, where Ga had 4 P at 2.36 Å. At a charge of −1, with two unpaired electrons and 83% of the atoms' spin on one Ti, it has 4 P at 2.45 Å, where Ga had 4 P at 2.36 Å.", "These energies put the crystal 3 meV per atom above its competing phases of other formulas, which is within the functional's error, so it is taken as level with them, which narrows the chemical potentials' range or fixes them.", "At a charge of +1 the defect can capture an electron from the conduction-band bottom, which frees 1.36 eV. The atoms then move, by 0.9 amu^½ Å in mass-weighted distance, and give 0.12 eV to phonons, so the emission peaks at 1.24 eV. Of that relaxation, 0.04 eV is the correction for the cell's size, mostly for the ions' polarisation beyond it. The motion and its forces are only those within the cell. They relax too little within the cell for the phonons' energy to be told from noise, but by a classical estimate the band is 0.18 eV wide at half its height at 300 K. As it came, that energy is 38 meV, for a Huang–Rhys factor of 3.1, which is only for information. The two states' parabolas cross 3.3 eV up, which is the classical barrier to capture without light. Any error in HSE06's gap passes into these energies. This isn't the light of a transition within Ti's own d or f shells, which wasn't calculated. With so little relaxation the barrier can't be told from noise either. In our tests of an earlier version of this method in GaN, emission peaks were 0.15 to 0.9 eV too low, or 4 to 26% of its gap.", "Where Ti has a partly filled d or f shell, its levels are less sure, since r²SCAN misplaces such a shell. At a charge of −3 a state with two unpaired electrons lay lowest in PBEsol, but had some of its charge in a band. So the one that was kept, with no unpaired electrons, may be an excited state, and that charge more stable than it seems.", "With the Fermi level at the valence-band top, the formation energy is 9.84 eV at a charge of −3. By these runs that charge is never stable, and in a larger cell the defect may not keep it.", "At a charge of −2, where it isn't stable, the last carriers may be the band's own, which only so small a cell holds near the defect.", "The chemical potentials rest on energies at 0 K in r²SCAN, by our DFT code, of the elements, the host and any competing phases, each relaxed within its symmetry and searched for lower magnetic states in small cells. Those phases were picked from lists of known and predicted crystals by earlier calculations and learned potentials' estimates, so one may have been missed. Unmeasured cells that seem to be only the host with a little of the guest weren't counted.", "The formation energy depends only on the difference between the two chemical potentials, and other pairs may give the same."], "on HSE06": ["Our DFT code then relaxed the perfect cell and six of the defect's structures in HSE06, on the same lattice. The perfect cell's atoms hardly moved. The valence-band top and the gap of 2.29 eV are HSE06's by our DFT code for the crystal's own cell, whose atoms were relaxed likewise, but on a k-mesh and with its symmetry kept. That hardly changed the gap.", "At each structure's end our DFT code searched for a lower electronic state, with the net spin free. The atoms were held in that search, so it can miss a state that is lower only once they have moved. At a charge of −3 it found a state 0.65 eV lower, with a net moment of 2.0 μB, which isn't counted, since a carrier is in a band or a wide orbital there, which gains too much by exchange with itself in so small a cell.", "With r²SCAN, VASP also relaxed the states that are stable or nearly so in a larger supercell, of 96 atoms whose images lie 13.4 Å apart, and corrected them likewise. That changed their energies by −0.06 eV at +1, −0.03 eV at 0 and −0.02 eV at −1. HSE06 wasn't run in that cell, and its energies at those charges are given the same changes. Any other charge takes the change of the nearest one that was repeated.", "As the Fermi level rises through the gap, the defect's charge goes from +1 to 0, then −1. (+1/0) lies 0.65 eV above the valence-band top and 1.63 eV below the conduction-band bottom. (0/−1) lies 1.72 eV above the valence-band top and 0.56 eV below the conduction-band bottom.", "Counting from the valence-band top, the study from r²SCAN's energies, in the same gap, has (+1/0) at 0.93 eV; (0/−1) at 1.75 eV.", "At a charge of +1, it has 4 P at 2.38 Å, where Ga had 4 P at 2.36 Å. At a charge of 0, with one unpaired electron and 88% of the atoms' spin on one Ti, it has 4 P at 2.43 Å, where Ga had 4 P at 2.36 Å. At a charge of −1, with two unpaired electrons and 78% of the atoms' spin on one Ti, it has 4 P at 2.46 Å, where Ga had 4 P at 2.36 Å.", "The defect's own relaxation in HSE06 gained 0.01 eV at +1, 0.00 eV at 0, 0.01 eV at −1, 0.01 eV at −2 and 0.04 eV at −3.", "At a charge of +1 the defect can capture an electron from the conduction-band bottom, which frees 1.63 eV. The atoms then move, by 1.0 amu^½ Å in mass-weighted distance, and give 0.17 eV to phonons, so the emission peaks at 1.46 eV. Of that relaxation, 0.04 eV is the correction for the cell's size, mostly for the ions' polarisation beyond it. The motion and its forces are only those within the cell. By the forces that set off that motion, the phonons' mean energy is 42 meV, and so the Huang–Rhys factor is 4.1. That makes the band 0.20 eV wide at half its height in the cold, and 0.24 eV at 300 K. The two states' parabolas cross 3.1 eV up, which is the classical barrier to capture without light. Any error in HSE06's gap passes into these energies. Stiff modes rule the phonons' mean energy, so the Huang–Rhys factor is a lower bound. This isn't the light of a transition within Ti's own d or f shells, which wasn't calculated. This hybrid's light, as it's calculated here, wasn't checked against measurement.", "Where Ti has a partly filled d or f shell, its levels are less sure, since its starting structures and spins come from semilocal functionals, and a hybrid too can misplace such a shell."], "on DD-RSH-CAM": ["Our DFT code then relaxed the perfect cell and six of the defect's structures in DD-RSH-CAM, on the same lattice. The perfect cell's atoms moved by up to 0.01 Å, which gained 0.01 eV, and the defect's structures were given the same moves beforehand. The valence-band top and the gap of 2.38 eV are DD-RSH-CAM's by our DFT code for the crystal's own cell, whose atoms were relaxed likewise, but on a k-mesh and with its symmetry kept. That widened the gap by 0.01 eV. DD-RSH-CAM's share of exact exchange falls from 100% at short range to 11% at long range, which is the inverse of the crystal's electronic permittivity, and is half way between at 0.4 Å.", "At each structure's end our DFT code searched for a lower electronic state, with the net spin free. The atoms were held in that search, so it can miss a state that is lower only once they have moved. For the states that count it found none more than 0.03 eV lower.", "With r²SCAN, VASP also relaxed the states that are stable or nearly so in a larger supercell, of 96 atoms whose images lie 13.4 Å apart, and corrected them likewise. That changed their energies by −0.06 eV at +1, −0.03 eV at 0 and −0.02 eV at −1. DD-RSH-CAM wasn't run in that cell, and its energies at those charges are given the same changes. Any other charge takes the change of the nearest one that was repeated.", "As the Fermi level rises through the gap, the defect's charge goes from +1 to 0, then −1. (+1/0) lies 0.60 eV above the valence-band top and 1.77 eV below the conduction-band bottom. (0/−1) lies 1.75 eV above the valence-band top and 0.62 eV below the conduction-band bottom.", "Counting from the valence-band top, the study from r²SCAN's energies, in HSE06's gap of 2.3 eV, has (+1/0) at 0.93 eV; (0/−1) at 1.75 eV. That puts (+1/0) 1.36 eV and (0/−1) 0.54 eV below HSE06's conduction-band bottom.", "At a charge of +1, it has 4 P at 2.37 Å, where Ga had 4 P at 2.37 Å. At a charge of 0, with one unpaired electron and 90% of the atoms' spin on one Ti, it has 4 P at 2.43 Å, where Ga had 4 P at 2.37 Å. At a charge of −1, with two unpaired electrons and 81% of the atoms' spin on one Ti, it has 4 P at 2.47 Å, where Ga had 4 P at 2.37 Å.", "In DD-RSH-CAM some of the charge is in a band at a charge of −2 and −3, so those are left out.", "The defect's own relaxation in DD-RSH-CAM gained 0.02 eV at +1, 0.00 eV at 0 and 0.01 eV at −1.", "At a charge of −1 the defect can capture a hole from the valence-band top, which frees 1.75 eV. The atoms then move, by 1.1 amu^½ Å in mass-weighted distance, and give 0.14 eV to phonons, so the emission peaks at 1.62 eV. Of that relaxation, 0.04 eV is the correction for the cell's size, mostly for the ions' polarisation beyond it. The motion and its forces are only those within the cell. By the forces that set off that motion, the phonons' mean energy is 40 meV, and so the Huang–Rhys factor is 3.4. That makes the band 0.17 eV wide at half its height in the cold, and 0.22 eV at 300 K. The two states' parabolas cross 4.8 eV up, which is the classical barrier to capture without light. Any error in DD-RSH-CAM's gap passes into these energies. Stiff modes rule the phonons' mean energy, so the Huang–Rhys factor is a lower bound. This isn't the light of a transition within Ti's own d or f shells, which wasn't calculated. This hybrid's light, as it's calculated here, wasn't checked against measurement.", "Where Ti has a partly filled d or f shell, its levels are less sure, since its starting structures and spins come from semilocal functionals, and a hybrid too can misplace such a shell."]}, "run_times": ["HSE06 single point, with a search for lower states, in our DFT code, 2 runs (48 atoms): 89 to 221 s each on 8 vCPUs (AMD EPYC, Intel Xeon).", "HSE06 relaxation, with a search for lower states, in our DFT code, 7 runs (48 atoms): 38 to 517 s each on 8 vCPUs (AMD EPYC, Intel Xeon).", "HSE06 band edges of the host in our DFT code, 2 runs (8 atoms): 6 to 7 s each on 16 vCPUs (AMD EPYC, Intel Xeon).", "HSE06 relaxation of the host's own cell in our DFT code (8 atoms): 9 s on 8 vCPUs (AMD EPYC).", "DD-RSH-CAM single point, with a search for lower states, in our DFT code, 2 runs (48 atoms): 272 to 464 s each on 8 vCPUs (AMD EPYC, Intel Xeon).", "DD-RSH-CAM relaxation, with a search for lower states, in our DFT code, 7 runs (48 atoms): 143 to 967 s each on 8 vCPUs (AMD EPYC, Intel Xeon).", "DD-RSH-CAM band edges of the host in our DFT code, 2 runs (8 atoms): 9 s each on 16 vCPUs (AMD EPYC).", "DD-RSH-CAM relaxation of the host's own cell in our DFT code (8 atoms): 35 s on 8 vCPUs (Intel Xeon).", "HSE06 single point of a reference in our DFT code, 2 runs (2 to 4 atoms): 21 to 31 s each on 8 vCPUs (AMD EPYC).", "r²SCAN single point, with a search for lower states, in our DFT code, 4 runs (48 atoms): 31 to 62 s each on 8 vCPUs (AMD EPYC, Intel Xeon).", "r²SCAN single point of a reference in our DFT code, 2 runs (2 to 4 atoms): 5 to 6 s each on 8 vCPUs (AMD EPYC).", "G₀W₀ of the host in our DFT code (8 atoms): 8 s on 16 vCPUs (AMD EPYC).", "G₀W₀ of a doped supercell in our DFT code (48 atoms): 34 s on 16 vCPUs (AMD EPYC)."]}